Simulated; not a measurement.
{"material": "amorphous Hf₀.₈Ba₀.₂O₁.₈ on InP", "family": "amorphous insulators on silicon, germanium and other cubic channels", "design": {"channel": "InP", "host": "Hf", "guest": "Ba", "share": 0.2, "nitrogen": 0}, "what": "one periodic stack of amorphous Hf₀.₈Ba₀.₂O₁.₈ and InP(001), with two interfaces", "formula": "Ba10Hf40In48O102P40", "method": "A stack is periodic, with two abrupt interfaces on InP(001), and has no native oxide, interlayer, hydrogen or fixed charge. Both of the channel's faces end in In. The insulator has just enough extra anions to take the electrons of the faces' cut bonds. The insulator was melted and quenched between the faces by the learned potential PET-MAD, with every mass set to 25 u, under restraints that keep the channel whole, its back bonds free of anions, the anions apart and the film unpolarised. Then r²SCAN relaxed it for up to about eight steps at one k-point, with the channel's inner planes held, and lined up the two sides by the potentials at their atoms. The insulator's edges are medians over 6 cells of the glass alone, which PET-MAD quenched and r²SCAN relaxed. They are from PBE0 with 1/ε∞ of exact exchange, in one snapshot of PET-MAD's zero-point and 300 K vibrations. The channel's edges are HSE06's at r²SCAN's lattice, with the valence edge raised as spin–orbit coupling raises r²SCAN's. The code is our DFT code, but for the channel's lattice and spin–orbit shift and the glass's ε∞, which are VASP's.", "check_against_measurements": {"summary": "This method failed its check, against internal photoemission from one group on 12 channels and photoemission from seven groups on silicon. Between channels, a change in the insulator's conduction edge over the channel's valence edge was 0.68 eV off (root mean square), where 0.5 was allowed and predicting no change gives 0.70. A change of insulator was 0.69 eV off for electrons, against 0.64, and 0.87 for holes, against 0.92. Without silica, both were about twice as far off as predicting no change. Against internal photoemission, the conduction edges of insulators other than silica lay 0.5 eV too low on silicon, on average, and 0.5 eV too high on germanium. Barriers for holes were 0.7 eV too high on average, and Al₂O₃'s and HfO₂'s on silicon 0.9 to 2.3 eV too high. Nine of the alloy channels weren't compared, SiGe among them. The channel's gap, which the barrier for electrons subtracts, is unchecked, as are the density, the permittivity and the bonds.", "properties": {}}, "caveats": ["The potential feels no long-range field, and it sets where the ions near the interface end up, and so the interface's dipole. Melting eight pairs again in r²SCAN moved their mean barriers by up to 0.7 eV, and the standard errors leave that out.", "A stack has a gap if r²SCAN gives it over 0.3 eV at its one k-point. The others are averaged in, and the mean is unsound if they are the majority.", "By our own rule, a cell is partly crystallised if its cations' strongest Bragg peak is over half a perfect crystal's. Glassy ones have 0.15 to 0.4 of it, and some lie between.", "The hybrid's gaps of these glasses can miss those of real films by about 2 eV either way. Silica's is 9.9 eV against a measured 8.9 (Afanas'ev and Stesmans, 2000)."], "this_stack": {"electron_barrier_ev": 2.5, "hole_barrier_ev": 2.328, "r2scan_gap_at_one_k_point_ev": 1.825}, "mean_of_all_stacks": {"electron_barrier_ev": 2.68, "hole_barrier_ev": 2.147, "percent_with_a_gap": 100.0}, "partly_crystallised": false, "strongest_bragg_peak_of_the_cations": 0.163, "mean_atom_of_the_channel_faces": {"bonds_to_insulator_anions": 2.375, "bonds_to_insulator_cations": 0.062, "bonds_along_the_face": 0.0, "share_with_under_four_bonds": 0.0}, "largest_force_left_ev_angstrom": 0.763, "quench_ps": 13.8, "structure_from_learned_potential": {"lattice_angstrom": [[11.81, 0.0, 0.0], [0.0, 11.81, 0.0], [0.0, 0.0, 34.214]], "sites_fractional": [["In", 0.0446, 0.0419, 0.4238], ["In", 0.2616, 0.2704, 0.4162], ["In", 0.977, 0.5089, 0.4402], ["In", 0.2755, 0.7487, 0.4337], ["In", 0.4794, 0.9897, 0.4337], ["In", 0.7831, 0.2743, 0.4376], ["In", 0.4993, 0.4993, 0.427], ["In", 0.7093, 0.7231, 0.4403], ["P", 0.1114, 0.3935, 0.3877], ["P", 0.3835, 0.1238, 0.3851], ["P", 0.1321, 0.8686, 0.3917], ["P", 0.3796, 0.6278, 0.3847], ["P", 0.6322, 0.366, 0.3916], ["P", 0.8821, 0.1389, 0.3889], ["P", 0.6255, 0.8773, 0.3937], ["P", 0.8627, 0.6315, 0.3923], ["In", 0.004, 0.2586, 0.3437], ["In", 0.2504, 0.997, 0.3449], ["In", 0.9964, 0.7491, 0.3476], ["In", 0.2488, 0.5029, 0.3444], ["In", 0.5076, 0.2527, 0.3444], ["In", 0.7526, 0.0016, 0.3479], ["In", 0.507, 0.7576, 0.3451], ["In", 0.7507, 0.5006, 0.3468], ["P", 0.125, 0.125, 0.302], ["P", 0.375, 0.375, 0.302], ["P", 0.125, 0.625, 0.302], ["P", 0.375, 0.875, 0.302], ["P", 0.625, 0.125, 0.302], ["P", 0.875, 0.375, 0.302], ["P", 0.625, 0.625, 0.302], ["P", 0.875, 0.875, 0.302], ["In", 0.0, 0.0, 0.2589], ["In", 0.25, 0.25, 0.2589], ["In", 0.0, 0.5, 0.2589], ["In", 0.25, 0.75, 0.2589], ["In", 0.5, 0.0, 0.2589], ["In", 0.75, 0.25, 0.2589], ["In", 0.5, 0.5, 0.2589], ["In", 0.75, 0.75, 0.2589], ["P", 0.125, 0.375, 0.2157], ["P", 0.375, 0.125, 0.2157], ["P", 0.125, 0.875, 0.2157], ["P", 0.375, 0.625, 0.2157], ["P", 0.625, 0.375, 0.2157], ["P", 0.875, 0.125, 0.2157], ["P", 0.625, 0.875, 0.2157], ["P", 0.875, 0.625, 0.2157], ["In", 0.0, 0.25, 0.1726], ["In", 0.25, 0.0, 0.1726], ["In", 0.0, 0.75, 0.1726], ["In", 0.25, 0.5, 0.1726], ["In", 0.5, 0.25, 0.1726], ["In", 0.75, 0.0, 0.1726], ["In", 0.5, 0.75, 0.1726], ["In", 0.75, 0.5, 0.1726], ["P", 0.125, 0.125, 0.1294], ["P", 0.375, 0.375, 0.1294], ["P", 0.125, 0.625, 0.1294], ["P", 0.375, 0.875, 0.1294], ["P", 0.625, 0.125, 0.1294], ["P", 0.875, 0.375, 0.1294], ["P", 0.625, 0.625, 0.1294], ["P", 0.875, 0.875, 0.1294], ["In", 0.9985, 0.0002, 0.0849], ["In", 0.2462, 0.2574, 0.0849], ["In", 0.008, 0.4944, 0.085], ["In", 0.2442, 0.7544, 0.087], ["In", 0.4991, 0.0008, 0.0877], ["In", 0.756, 0.2457, 0.084], ["In", 0.5073, 0.4959, 0.0855], ["In", 0.7566, 0.7434, 0.085], ["P", 0.1395, 0.3886, 0.0373], ["P", 0.3749, 0.126, 0.0455], ["P", 0.1235, 0.8776, 0.0407], ["P", 0.3792, 0.6321, 0.0468], ["P", 0.6448, 0.3829, 0.0391], ["P", 0.8753, 0.1161, 0.0357], ["P", 0.6244, 0.8749, 0.0467], ["P", 0.8944, 0.6278, 0.0418], ["In", 0.0234, 0.2414, 0.9999], ["In", 0.2532, 0.0038, 0.0003], ["In", 0.9945, 0.7696, 0.9913], ["In", 0.2578, 0.566, 0.9923], ["In", 0.5126, 0.2451, 0.0069], ["In", 0.7405, 0.978, 0.9957], ["In", 0.479, 0.7758, 0.0031], ["In", 0.8026, 0.4852, 0.9962], ["O", 0.7985, 0.0671, 0.6958], ["O", 0.4444, 0.5217, 0.8285], ["Hf", 0.208, 0.7791, 0.9229], ["O", 0.1509, 0.8853, 0.8742], ["O", 0.0337, 0.1532, 0.8067], ["O", 0.1767, 0.1406, 0.45], ["O", 0.1963, 0.2714, 0.9045], ["O", 0.2478, 0.6444, 0.4828], ["Hf", 0.7339, 0.7404, 0.9381], ["O", 0.8131, 0.251, 0.8023], ["O", 0.1364, 0.4459, 0.8549], ["O", 0.752, 0.4912, 0.6531], ["O", 0.8447, 0.7437, 0.7392], ["O", 0.2498, 0.312, 0.5219], ["O", 0.2072, 0.8561, 0.7985], ["Hf", 0.2693, 0.4687, 0.4942], ["O", 0.3887, 0.1397, 0.9192], ["Hf", 0.0623, 0.5879, 0.8299], ["O", 0.2692, 0.3987, 0.6094], ["O", 0.5219, 0.4299, 0.5948], ["Hf", 0.8493, 0.5896, 0.6151], ["O", 0.8528, 0.9982, 0.7677], ["O", 0.3271, 0.9494, 0.719], ["O", 0.4393, 0.9378, 0.9791], ["O", 0.0097, 0.61, 0.57], ["O", 0.2055, 0.5805, 0.7994], ["Hf", 0.6834, 0.9134, 0.8705], ["Hf", 0.6413, 0.2375, 0.7801], ["Hf", 0.5134, 0.0266, 0.9388], ["Ba", 0.3913, 0.7423, 0.8122], ["O", 0.0787, 0.6692, 0.8824], ["O", 0.8933, 0.1402, 0.5726], ["O", 0.5728, 0.8072, 0.5508], ["O", 0.5789, 0.2494, 0.8737], ["O", 0.1319, 0.6694, 0.9675], ["O", 0.9951, 0.4506, 0.6202], ["Hf", 0.9436, 0.019, 0.7179], ["O", 0.4347, 0.6231, 0.6704], ["O", 0.8635, 0.4005, 0.4659], ["Ba", 0.3692, 0.8866, 0.5313], ["O", 0.5943, 0.756, 0.8878], ["Hf", 0.746, 0.901, 0.6648], ["Hf", 0.6341, 0.9576, 0.7648], ["O", 0.1443, 0.1305, 0.97], ["O", 0.4694, 0.1844, 0.7985], ["O", 0.971, 0.9431, 0.8301], ["Ba", 0.7629, 0.2346, 0.9188], ["O", 0.7456, 0.738, 0.6513], ["Hf", 0.8157, 0.3955, 0.8334], ["O", 0.6715, 0.2397, 0.5745], ["O", 0.6447, 0.3913, 0.8073], ["Hf", 0.444, 0.1529, 0.8561], ["O", 0.4171, 0.4747, 0.5234], ["O", 0.6536, 0.8733, 0.715], ["O", 0.2454, 0.9391, 0.9413], ["Hf", 0.2098, 0.0944, 0.9145], ["Ba", 0.6044, 0.5879, 0.5397], ["O", 0.047, 0.6288, 0.7401], ["Hf", 0.982, 0.7394, 0.7019], ["O", 0.3495, 0.4044, 0.446], ["O", 0.0784, 0.1059, 0.878], ["O", 0.7864, 0.9335, 0.6066], ["Hf", 0.301, 0.4374, 0.8155], ["Hf", 0.8743, 0.0839, 0.5189], ["O", 0.1075, 0.3795, 0.7357], ["O", 0.8961, 0.9213, 0.54], ["O", 0.7664, 0.4694, 0.5784], ["Hf", 0.3432, 0.3625, 0.9212], ["O", 0.1434, 0.8014, 0.6853], ["O", 0.8232, 0.8255, 0.979], ["O", 0.4594, 0.2245, 0.548], ["O", 0.2044, 0.5271, 0.5499], ["O", 0.8166, 0.8115, 0.89], ["O", 0.2236, 0.041, 0.5372], ["Hf", 0.1848, 0.5329, 0.7386], ["O", 0.944, 0.9835, 0.4695], ["Hf", 0.1741, 0.1658, 0.5084], ["Hf", 0.942, 0.83, 0.4935], ["O", 0.2042, 0.5379, 0.6782], ["O", 0.7752, 0.2395, 0.6424], ["Hf", 0.8846, 0.8289, 0.7861], ["Hf", 0.4672, 0.6645, 0.9147], ["Ba", 0.6337, 0.6361, 0.6999], ["Hf", 0.2067, 0.8535, 0.7398], ["Ba", 0.9272, 0.3606, 0.6866], ["O", 0.9001, 0.3507, 0.9702], ["O", 0.9577, 0.7275, 0.8243], ["O", 0.6641, 0.9317, 0.9351], ["Ba", 0.0313, 0.4904, 0.9277], ["O", 0.0875, 0.8028, 0.5241], ["O", 0.7068, 0.281, 0.7297], ["O", 0.0296, 0.8318, 0.934], ["O", 0.9219, 0.8971, 0.6755], ["O", 0.5178, 0.0669, 0.4854], ["O", 0.6961, 0.0347, 0.5461], ["O", 0.4755, 0.4945, 0.9077], ["Ba", 0.3777, 0.3823, 0.6788], ["O", 0.7906, 0.0492, 0.8694], ["O", 0.2148, 0.6806, 0.616], ["O", 0.0078, 0.1832, 0.5089], ["O", 0.0417, 0.152, 0.7168], ["O", 0.4146, 0.3316, 0.9696], ["O", 0.6096, 0.1332, 0.9695], ["O", 0.5353, 0.0096, 0.8766], ["O", 0.8132, 0.5961, 0.9473], ["Ba", 0.9314, 0.3746, 0.5426], ["Hf", 0.7296, 0.8493, 0.5559], ["O", 0.7707, 0.7969, 0.4934], ["Hf", 0.2839, 0.6836, 0.6701], ["O", 0.6859, 0.0859, 0.8012], ["O", 0.3251, 0.4436, 0.7583], ["O", 0.0265, 0.881, 0.746], ["Hf", 0.0934, 0.268, 0.854], ["O", 0.5989, 0.6028, 0.4616], ["O", 0.7171, 0.4377, 0.8782], ["Hf", 0.1489, 0.9991, 0.8273], ["Hf", 0.3868, 0.0742, 0.7526], ["O", 0.384, 0.3297, 0.8607], ["O", 0.641, 0.0443, 0.6456], ["O", 0.7959, 0.7052, 0.5745], ["O", 0.9264, 0.5017, 0.8142], ["Hf", 0.6566, 0.1752, 0.6861], ["O", 0.9671, 0.6616, 0.6513], ["O", 0.2824, 0.7003, 0.7332], ["O", 0.5659, 0.295, 0.6599], ["O", 0.3722, 0.8722, 0.4582], ["O", 0.3068, 0.2072, 0.7266], ["O", 0.4798, 0.9385, 0.7819], ["O", 0.7491, 0.188, 0.4916], ["O", 0.5822, 0.6932, 0.9613], ["O", 0.7212, 0.8625, 0.8109], ["Hf", 0.5527, 0.4157, 0.8592], ["Hf", 0.1461, 0.5249, 0.6069], ["O", 0.5625, 0.1038, 0.7331], ["O", 0.2472, 0.4838, 0.9397], ["O", 0.2064, 0.2892, 0.8081], ["Ba", 0.0268, 0.8351, 0.6015], ["Hf", 0.7505, 0.1096, 0.6023], ["Hf", 0.1579, 0.2223, 0.7548], ["Hf", 0.3876, 0.3663, 0.5666], ["Hf", 0.9893, 0.8215, 0.8771], ["Hf", 0.5978, 0.159, 0.524], ["O", 0.3343, 0.7255, 0.8847], ["O", 0.3541, 0.7125, 0.9579], ["O", 0.2254, 0.0655, 0.7769], ["O", 0.9743, 0.6662, 0.4771], ["Hf", 0.8649, 0.0921, 0.8187], ["O", 0.2862, 0.0739, 0.8556], ["O", 0.932, 0.3122, 0.8678], ["Hf", 0.6695, 0.372, 0.6169], ["Hf", 0.0948, 0.6338, 0.5197], ["O", 0.0926, 0.4768, 0.4865]]}, "structure_after_r2scan": {"lattice_angstrom": [[11.81, 0.0, 0.0], [0.0, 11.81, 0.0], [0.0, 0.0, 34.214]], "sites_fractional": [["In", 0.0437, 0.0202, 0.4289], ["In", 0.2563, 0.2567, 0.4154], ["In", 0.9796, 0.4999, 0.441], ["In", 0.2804, 0.7448, 0.4355], ["In", 0.4789, 0.9847, 0.4352], ["In", 0.7801, 0.26, 0.4372], ["In", 0.4932, 0.4865, 0.4235], ["In", 0.7079, 0.7066, 0.4327], ["P", 0.1092, 0.3854, 0.3881], ["P", 0.3845, 0.1166, 0.385], ["P", 0.1362, 0.8609, 0.3916], ["P", 0.3757, 0.6232, 0.3841], ["P", 0.6326, 0.3561, 0.3905], ["P", 0.8858, 0.1241, 0.3915], ["P", 0.6229, 0.8739, 0.3929], ["P", 0.8675, 0.6199, 0.3903], ["In", 0.9983, 0.2516, 0.3447], ["In", 0.2478, 0.9937, 0.3452], ["In", 0.9957, 0.7465, 0.3476], ["In", 0.2442, 0.4986, 0.3446], ["In", 0.5038, 0.2484, 0.3439], ["In", 0.7503, 0.9979, 0.348], ["In", 0.5032, 0.7548, 0.3452], ["In", 0.7486, 0.4956, 0.3462], ["P", 0.125, 0.125, 0.302], ["P", 0.375, 0.375, 0.302], ["P", 0.125, 0.625, 0.302], ["P", 0.375, 0.875, 0.302], ["P", 0.625, 0.125, 0.302], ["P", 0.875, 0.375, 0.302], ["P", 0.625, 0.625, 0.302], ["P", 0.875, 0.875, 0.302], ["In", 0.0, 0.0, 0.2589], ["In", 0.25, 0.25, 0.2589], ["In", 0.0, 0.5, 0.2589], ["In", 0.25, 0.75, 0.2589], ["In", 0.5, 0.0, 0.2589], ["In", 0.75, 0.25, 0.2589], ["In", 0.5, 0.5, 0.2589], ["In", 0.75, 0.75, 0.2589], ["P", 0.125, 0.375, 0.2157], ["P", 0.375, 0.125, 0.2157], ["P", 0.125, 0.875, 0.2157], ["P", 0.375, 0.625, 0.2157], ["P", 0.625, 0.375, 0.2157], ["P", 0.875, 0.125, 0.2157], ["P", 0.625, 0.875, 0.2157], ["P", 0.875, 0.625, 0.2157], ["In", 0.0, 0.25, 0.1726], ["In", 0.25, 0.0, 0.1726], ["In", 0.0, 0.75, 0.1726], ["In", 0.25, 0.5, 0.1726], ["In", 0.5, 0.25, 0.1726], ["In", 0.75, 0.0, 0.1726], ["In", 0.5, 0.75, 0.1726], ["In", 0.75, 0.5, 0.1726], ["P", 0.125, 0.125, 0.1294], ["P", 0.375, 0.375, 0.1294], ["P", 0.125, 0.625, 0.1294], ["P", 0.375, 0.875, 0.1294], ["P", 0.625, 0.125, 0.1294], ["P", 0.875, 0.375, 0.1294], ["P", 0.625, 0.625, 0.1294], ["P", 0.875, 0.875, 0.1294], ["In", 0.9987, 0.9994, 0.0852], ["In", 0.2461, 0.2572, 0.0853], ["In", 0.0073, 0.4946, 0.0853], ["In", 0.2442, 0.7535, 0.0873], ["In", 0.4989, 0.0005, 0.088], ["In", 0.7558, 0.2452, 0.0842], ["In", 0.5069, 0.4951, 0.0861], ["In", 0.7554, 0.744, 0.0853], ["P", 0.1379, 0.3873, 0.0378], ["P", 0.3719, 0.1235, 0.0464], ["P", 0.1209, 0.8739, 0.0415], ["P", 0.3767, 0.6282, 0.0478], ["P", 0.6421, 0.3816, 0.04], ["P", 0.8715, 0.1127, 0.0366], ["P", 0.6203, 0.8716, 0.0472], ["P", 0.8909, 0.6266, 0.0426], ["In", 0.0194, 0.2387, 0.0019], ["In", 0.251, 0.9997, 0.0015], ["In", 0.9892, 0.7661, 0.9925], ["In", 0.2526, 0.5616, 0.9941], ["In", 0.5093, 0.2425, 0.0084], ["In", 0.7331, 0.9765, 0.9966], ["In", 0.4732, 0.7721, 0.0041], ["In", 0.7985, 0.4819, 0.9977], ["O", 0.7985, 0.083, 0.6999], ["O", 0.4371, 0.517, 0.8318], ["Hf", 0.2029, 0.7735, 0.9243], ["O", 0.1453, 0.879, 0.8756], ["O", 0.03, 0.1466, 0.8091], ["O", 0.1833, 0.1223, 0.45], ["O", 0.189, 0.2673, 0.9071], ["O", 0.2465, 0.6334, 0.4818], ["Hf", 0.7291, 0.737, 0.94], ["O", 0.8084, 0.2466, 0.8037], ["O", 0.1281, 0.441, 0.8576], ["O", 0.7567, 0.4971, 0.6489], ["O", 0.8375, 0.7352, 0.742], ["O", 0.2532, 0.3012, 0.5212], ["O", 0.202, 0.8516, 0.7995], ["Hf", 0.2736, 0.4559, 0.4924], ["O", 0.3815, 0.1369, 0.9224], ["Hf", 0.0553, 0.583, 0.833], ["O", 0.2776, 0.386, 0.6101], ["O", 0.5271, 0.4365, 0.5916], ["Hf", 0.878, 0.5634, 0.6095], ["O", 0.8443, 0.9941, 0.7708], ["O", 0.3214, 0.9457, 0.7206], ["O", 0.4335, 0.9355, 0.981], ["O", 0.0157, 0.5576, 0.567], ["O", 0.1959, 0.5754, 0.8012], ["Hf", 0.6764, 0.9089, 0.8723], ["Hf", 0.6362, 0.2332, 0.7819], ["Hf", 0.5073, 0.0241, 0.9405], ["Ba", 0.3839, 0.7358, 0.8126], ["O", 0.0723, 0.6643, 0.8849], ["O", 0.888, 0.1393, 0.5677], ["O", 0.5864, 0.7857, 0.5575], ["O", 0.5693, 0.2436, 0.8793], ["O", 0.1275, 0.666, 0.9692], ["O", 0.0057, 0.4507, 0.6293], ["Hf", 0.9379, 0.0178, 0.7222], ["O", 0.4292, 0.6347, 0.6703], ["O", 0.8604, 0.3892, 0.4643], ["Ba", 0.4112, 0.9036, 0.5345], ["O", 0.5881, 0.7525, 0.8894], ["Hf", 0.7378, 0.9277, 0.6683], ["Hf", 0.6324, 0.9573, 0.7676], ["O", 0.1387, 0.1268, 0.9726], ["O", 0.4658, 0.1792, 0.8013], ["O", 0.9651, 0.9391, 0.8325], ["Ba", 0.7585, 0.2286, 0.9214], ["O", 0.6944, 0.7891, 0.6384], ["Hf", 0.8079, 0.3891, 0.8362], ["O", 0.6808, 0.2508, 0.5717], ["O", 0.6364, 0.3828, 0.8112], ["Hf", 0.4365, 0.1483, 0.8584], ["O", 0.4267, 0.4604, 0.5181], ["O", 0.6582, 0.8747, 0.7179], ["O", 0.2379, 0.9342, 0.9431], ["Hf", 0.2035, 0.0907, 0.917], ["Ba", 0.621, 0.5854, 0.5311], ["O", 0.0345, 0.6091, 0.7366], ["Hf", 0.9725, 0.7349, 0.7041], ["O", 0.3457, 0.3918, 0.4432], ["O", 0.0719, 0.1005, 0.8807], ["O", 0.8173, 0.9621, 0.6148], ["Hf", 0.2934, 0.4331, 0.8186], ["Hf", 0.8757, 0.0662, 0.5163], ["O", 0.1018, 0.3711, 0.7395], ["O", 0.852, 0.9112, 0.5409], ["O", 0.7773, 0.4633, 0.5748], ["Hf", 0.3375, 0.3576, 0.9238], ["O", 0.1336, 0.7971, 0.6864], ["O", 0.8167, 0.8229, 0.9808], ["O", 0.4603, 0.218, 0.5526], ["O", 0.2244, 0.5211, 0.5496], ["O", 0.8102, 0.8075, 0.8919], ["O", 0.2324, 0.0277, 0.5376], ["Hf", 0.179, 0.5239, 0.7408], ["O", 0.9438, 0.9474, 0.4732], ["Hf", 0.1833, 0.1506, 0.5083], ["Hf", 0.9156, 0.7989, 0.5009], ["O", 0.2126, 0.5241, 0.6823], ["O", 0.7742, 0.2474, 0.6434], ["Hf", 0.8777, 0.8233, 0.788], ["Hf", 0.4616, 0.6603, 0.9161], ["Ba", 0.6318, 0.6503, 0.6892], ["Hf", 0.1998, 0.8504, 0.7408], ["Ba", 0.9186, 0.3674, 0.6938], ["O", 0.8962, 0.3475, 0.9726], ["O", 0.9534, 0.7233, 0.8259], ["O", 0.6576, 0.9291, 0.9369], ["Ba", 0.0259, 0.4858, 0.9296], ["O", 0.0599, 0.7782, 0.5349], ["O", 0.7005, 0.2912, 0.7324], ["O", 0.0234, 0.8277, 0.9355], ["O", 0.9095, 0.896, 0.682], ["O", 0.5175, 0.0632, 0.4874], ["O", 0.6579, 0.028, 0.5598], ["O", 0.4695, 0.4894, 0.9109], ["Ba", 0.3723, 0.3685, 0.6808], ["O", 0.7855, 0.0444, 0.8723], ["O", 0.1995, 0.6644, 0.619], ["O", 0.0157, 0.1547, 0.5058], ["O", 0.0467, 0.1408, 0.7205], ["O", 0.406, 0.3303, 0.973], ["O", 0.6055, 0.128, 0.972], ["O", 0.5278, 0.005, 0.8787], ["O", 0.8092, 0.5935, 0.9492], ["Ba", 0.9286, 0.3532, 0.5352], ["Hf", 0.7262, 0.8365, 0.5803], ["O", 0.7628, 0.7468, 0.4872], ["Hf", 0.2744, 0.6763, 0.6724], ["O", 0.6802, 0.0831, 0.8052], ["O", 0.319, 0.4353, 0.7618], ["O", 0.0195, 0.874, 0.7493], ["Hf", 0.0869, 0.2619, 0.8565], ["O", 0.5925, 0.5932, 0.4551], ["O", 0.7103, 0.4294, 0.8816], ["Hf", 0.1445, 0.9929, 0.8294], ["Hf", 0.3846, 0.0688, 0.754], ["O", 0.3777, 0.3243, 0.8632], ["O", 0.6382, 0.057, 0.6477], ["O", 0.8296, 0.7046, 0.576], ["O", 0.9171, 0.4984, 0.8188], ["Hf", 0.6562, 0.1897, 0.6874], ["O", 0.9314, 0.6732, 0.6529], ["O", 0.2709, 0.696, 0.7352], ["O", 0.5678, 0.3074, 0.6598], ["O", 0.3788, 0.8641, 0.4615], ["O", 0.3056, 0.2022, 0.7284], ["O", 0.4774, 0.9346, 0.783], ["O", 0.7514, 0.1675, 0.4926], ["O", 0.5767, 0.6893, 0.9627], ["O", 0.7146, 0.8582, 0.8131], ["Hf", 0.5459, 0.409, 0.8627], ["Hf", 0.1553, 0.5072, 0.6054], ["O", 0.5637, 0.1071, 0.7354], ["O", 0.241, 0.4791, 0.9414], ["O", 0.2012, 0.2836, 0.8117], ["Ba", 0.0255, 0.8406, 0.6069], ["Hf", 0.7535, 0.1195, 0.6025], ["Hf", 0.1582, 0.216, 0.7577], ["Hf", 0.3933, 0.3662, 0.5653], ["Hf", 0.9827, 0.8174, 0.8788], ["Hf", 0.5973, 0.1524, 0.5281], ["O", 0.3287, 0.7197, 0.8857], ["O", 0.3488, 0.7094, 0.9589], ["O", 0.2292, 0.0632, 0.781], ["O", 0.9847, 0.6529, 0.4773], ["Hf", 0.8598, 0.0881, 0.8219], ["O", 0.2797, 0.0687, 0.8587], ["O", 0.9235, 0.3035, 0.8699], ["Hf", 0.6714, 0.379, 0.6146], ["Hf", 0.1031, 0.6216, 0.5199], ["O", 0.095, 0.4603, 0.4876]]}, "definitions": "The barrier for holes is the channel's valence edge less the insulator's, and that for electrons is the insulator's conduction edge less the channel's. By our own rule, the glass's valence edge passes over one filled level for every 20 anions, which in oxides usually puts it 0.2 to 0.7 eV under the highest, and with nitrogen can put it further. Its conduction edge passes over up to as many empty levels that are spread over fewer than ten atoms.", "run_times": ["r²SCAN and HSE06 on the channel's crystal in our DFT code (8 atoms): 28 s on 16 vCPUs (AMD EPYC).", "melt, quench and vibrations of the glass with PET-MAD, 6 runs (98 atoms): 853 to 956 s each on 4 vCPUs (Intel Xeon).", "r²SCAN relaxation of the glass in our DFT code, 6 runs (98 atoms): 169 to 1,075 s each on 16 vCPUs (AMD EPYC, Intel Xeon).", "levels of the glass in our DFT code, once with HSE06 and twice with dielectric-dependent PBE0, 6 runs (98 atoms): 490 to 875 s each on 16 vCPUs (AMD EPYC, Intel Xeon).", "melt and quench of the insulator on the channel with PET-MAD, 10 runs (240 atoms): 676 to 1,256 s each on 16 vCPUs (AMD EPYC, Intel Xeon).", "r²SCAN relaxation of the stack in our DFT code, 10 runs (240 atoms): 362 to 948 s each on 16 vCPUs (AMD EPYC, Intel Xeon)."]}